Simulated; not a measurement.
{"formula": "Mn3Co3Si2", "space_group": "R3m", "property": "magnetocrystalline anisotropy and orbital moments", "method": {"name": "r²SCAN with spin–orbit coupling, in the projected form, by second variation, summed by tetrahedra", "program": "dft", "known_error": "On 20 ferromagnetic metals in our tests, given their measured structures and orders, it had the measured easy direction for 16 and the anisotropy constant within a factor of two for 10, but another order can reverse its sign. r²SCAN has no unique form for spins that can tilt. On 60 random magnets with small cells, in the DFT code but with smearing, older PAW data and coarser k-meshes, the spin–orbit part in its multicollinear form, which we trust less, differed from the projected form's by a median of 21%, and had the other sign for 6. In the projected form, second variation came within 10% of self-consistent runs for 56 of the 58 of those that had both."}, "notes": ["The anisotropy is for 0 K, and includes the dipolar energy. We haven't tested the orbital moments against measurements.", "The remaining notes are on the crystal's structure and ground state.", "r²SCAN puts the magnetic metals Cr, Fe and Co too low in energy beside many of their compounds, so one that has been made can seem unstable, most of all where that element is among its competing phases.", "r²SCAN can give a metal moments that are too large, or that the real one lacks, and can choose the wrong order.", "r²SCAN's large moments on Mn made several metals' volumes over 5% too large in our tests."], "values": {"anisotropy_constant_MJ_per_m3": -0.16, "anisotropy_energy_meV_per_magnetic_atom": -0.015, "easy_plane_at_right_angles_to": "c", "direction_is_clear_of_the_k_point_error": true, "field_that_turns_it_out_of_the_plane_T": 0.39, "spin_magnetisation_T": 1.04, "orbital_moments_μB": {"spins along c": {"Mn1": 0.014, "Mn2": 0.024, "Mn3": 0.012, "Co1": 0.037, "Co2": 0.031, "Co3": 0.037, "Si1": -0.003}, "spins along a": {"Mn1": 0.013, "Mn2": 0.023, "Mn3": 0.012, "Co1": 0.031, "Co2": 0.03, "Co3": 0.036, "Si1": -0.002}}}, "structure": {"cell": {"a": 3.99, "c": 19.508}, "sites": [["Mn", "3a", 0, 0, 0], ["Mn", "3a", 0, 0, 0.1271], ["Mn", "3a", 0, 0, 0.5027], ["Co", "3a", 0, 0, 0.3778], ["Co", "3a", 0, 0, 0.6255], ["Co", "3a", 0, 0, 0.8748], ["Si", "3a", 0, 0, 0.254], ["Si", "3a", 0, 0, 0.748]], "relaxed_in": "r²SCAN", "starting_structure": "a guess, made by putting other elements into another crystal's structure, and relaxing or resizing it with learned potentials"}, "ground_state": {"method": "r²SCAN", "program": "dft", "energy_above_hull_meV_per_atom": 23, "magnetic_order": "ferrimagnetic"}, "notes_on_the_results": {"notes": ["In the calculated order, spins are parallel out to 2.42 Å, and opposed in all of the Mn2–Mn3 pairs at 2.45 Å and in none of the Co1–Mn1 pairs at 2.46 Å. An element's sites are numbered as they come in the structure. The real crystal's pattern can be another.", "Spin–orbit coupling is added to the collinear state by second variation. In r²SCAN the spin moments within atomic spheres are Mn1 3.27, Mn2 −2.03, Mn3 3.06, Co1 1.25, Co2 1.28, Co3 1.34 μB. The magnetic atoms are taken to be those of Mn1, Mn2, Mn3, Co1, Co2 and Co3.", "The spins lie in the plane at right angles to c. Along c they cost 0.0149 meV per magnetic atom more, so K = −0.159 MJ/m³, to within about 0.049 from the k-points and how they are summed.", "In meV per magnetic atom, the energy along a less that along c is made of −0.0107 from spin–orbit coupling in second variation with smearing, +0.0018 from removing the smearing and −0.0059 from the dipolar fields between the atoms (without a sample's shape). Half the change in each element's spin–orbit energy is Mn +0.0133, Co −0.0245, Si +0.0006. That splits what two elements cause together equally between them, and would add up to the first part if second order were exact.", "Orbital moments are means over a site's atoms, projected on orthogonalised (Löwdin) atomic orbitals, in second variation, and positive where parallel to the atom's spin.", "As a magnet it has no easy axis, and so no magnetic hardness.", "The dipolar part is summed over the spin density of the run without spin–orbit coupling. It leaves out each atom's field on itself, taking an atom to be all the points that lie nearest to it. With touching spheres as the atoms, it would be −0.0060 meV per magnetic atom, in place of −0.0059.", "In its projected form, r²SCAN sees the spin density only along the direction that is being tested, so a tilt of the spins away from that direction has no exchange field.", "The finest k-mesh has 4,000 points. The directions' energies are summed on it by tetrahedra, which have no smearing but converge more slowly with the k-mesh. The density, the spin and orbital moments and the elements' shares have a Gaussian smearing of 0.1 eV. The PAW data and the cutoff, of 561 eV, are the defaults of the DFT code."]}, "run_times": {"this_property": ["r²SCAN single point (8 atoms, 500 k-points, spin-polarised): 58 s on 4 vCPUs (Intel Xeon).", "NumPy and SciPy, dipolar sum over the spin density: 6 s on 4 vCPUs (Intel Xeon).", "r²SCAN single point with force-theorem magnetic anisotropy, continued from the converged state (8 atoms, 500 k-points, 4,000-point k-mesh for the non-self-consistent bands, spin-polarised): 8.0 min on 4 vCPUs (Intel Xeon).", "Together these used 36 vCPU-minutes."]}}